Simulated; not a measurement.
{"formula": "Cd(HF)(AsF6)2", "space_group": "P2_1/c", "property": "point defect", "of": {"defect": "S on F's site", "site": ["F", "4e", 0.3452, 0.723, 0.1569]}, "method": {"name": "r²SCAN supercell at one k-point, searched from several starting structures in PBEsol, corrected for its size, and set against HSE06's band edges", "program": "VASP 6.6.1, with our DFT code for the band edges and the permittivity, and pydefect 0.10.1 for the correction", "known_error": "Twenty-four acceptors' levels were 0.26 eV from measured ones on average, and mostly too deep; formation energies were 0.5 eV off for Schottky and Frenkel pairs, nearly all in halides, and a like calculation of neutral oxygen vacancies was 0.8 eV off."}, "notes": ["Only the nearest neighbours are listed, so longer bonds may be left out.", "The remaining notes are on the crystal's structure and ground state.", "The gap of a halide in r²SCAN is typically 25 to 35% too narrow, by our tests."], "caution": "Some of these results are doubtful; see the notes after them.", "structure": {"cell": {"a": 9.411, "b": 9.345, "c": 10.562, "beta": 104.02}, "sites": [["Cd", "4e", 0.2571, 0.1718, 0.0111], ["As", "4e", 0.0036, 0.6252, 0.2986], ["As", "4e", 0.4919, 0.6667, 0.6766], ["H", "4e", 0.1876, 0.036, 0.5941], ["F", "4e", 0.0476, 0.2249, 0.0756], ["F", "4e", 0.0487, 0.5252, 0.176], ["F", "4e", 0.1054, 0.2588, 0.8166], ["F", "4e", 0.1063, 0.5118, 0.4203], ["F", "4e", 0.1485, 0.0214, 0.2054], ["F", "4e", 0.1502, 0.7341, 0.3126], ["F", "4e", 0.2402, 0.0773, 0.5381], ["F", "4e", 0.3452, 0.723, 0.1569], ["F", "4e", 0.3497, 0.0654, 0.8178], ["F", "4e", 0.3896, 0.5407, 0.5676], ["F", "4e", 0.3954, 0.2069, 0.2201], ["F", "4e", 0.4582, 0.5799, 0.807], ["F", "4e", 0.4621, 0.253, 0.9587]], "relaxed_in": "r²SCAN", "starting_structure": "a measured one from the Crystallography Open Database"}, "values": {"stable_charges": null, "transition_levels": null, "formation_energy_with_fermi_level_at_valence_band_top_eV": null, "formation_energy_with_fermi_level_in_mid_gap_eV": null}, "ground_state": {"method": "r²SCAN", "program": "our DFT code", "energy_above_hull_meV_per_atom": 0, "magnetic_order": "none"}, "notes_on_the_results": {"notes": ["Charges from +3 to −1 were calculated, in a supercell of 68 atoms whose images lie 9.3 Å apart. There, at one mean-value k-point, away from Γ, VASP relaxed 16 defect structures with PBEsol, and then, with r²SCAN, the best at each charge that the defect held. A relaxation stops, often at its first step in the second functional, once it is predicted to gain under 4 meV more in the first or 8 meV in the second, and that gain is counted. One that runs out of steps may have up to 50 meV left. The size correction (after Kumagai and Oba) uses a static permittivity taken as 4.4 to 8.2 by axis. In our DFT code's perturbation theory with r²SCAN a polar vibration is too near zero in frequency to fix the permittivity, and that vibration is taken as real and very soft. Of two sites it is on the one that is lowest at a charge of −1, by 0.10 eV in PBEsol. Its other charges were started only there, and on another site its levels may differ. Of the 13 sites that F has, only three were calculated.", "The band edges are HSE06's, by our DFT code, 7.0 eV apart. Aligned by the mean electrostatic potential, HSE06's valence-band top lies 1.16 eV below r²SCAN's, and its conduction-band bottom 0.47 eV above r²SCAN's, whose gap is 5.35 eV with the supercell's settings. Unless it is said below, a deep level stays put while those edges move, so its depth changes by that edge's shift.", "The defect's levels aren't settled, since at a charge of +3 and +2 the whole cell rearranged. Started from the same rearrangement, the perfect supercell gains nothing that matters in PBEsol, so the rearrangement is the defect's own, and reaches too far for this cell.", "The study goes on without counting those runs of the defect, so none of the numbers below is settled. That leaves no calculated state at a charge of +3 and +2, though one there may be stable. It may lie far lower, so any formation energy below may be far too high, and any charge beyond those that were calculated is a guess. As the Fermi level rises through the gap, the defect's charge goes from +1 to 0, then −1. (+1/0) lies 3.68 eV above the valence-band top and 3.31 eV below the conduction-band bottom. (0/−1) lies 5.39 eV above the valence-band top and 1.60 eV below the conduction-band bottom. A missing state could only deepen the acceptor level.", "At a charge of −1, it has 1 H at 1.65 Å and 1 As at 2.14 Å, where F had 1 As at 1.70 Å, and lies 0.9 Å off the site, and one H atom has moved 1.3 Å off its site. At a charge of 0, with one unpaired electron and 88% of the atoms' spin on one S, it has 1 H at 1.98 Å and 1 As at 2.21 Å, where F had 1 As at 1.70 Å, and lies 0.8 Å off the site, and one H atom has moved 1.2 Å off its site. At a charge of +1, it has 1 F at 1.61 Å, where F had 1 As at 1.70 Å (of which 1 As is now 2.23 Å away), and lies 0.7 Å off the site, and one F atom has moved 1.6 Å off its site.", "Formation energy, not settled: 1.83 eV with the Fermi level in mid-gap (−1.66 eV at the valence-band top and 0.43 eV at the conduction-band bottom), under the conditions of growth that favour the defect most, with chemical potentials, counted from the elements at 0 K, of 0.00 eV for S and −2.33 eV for F, in equilibrium with elemental S, solid AsF₃ from the Materials Project, solid Cd(AsF₃)(AsF₆)₂ (structure by analogy) and solid Cd(HF₂)₂ from OQMD. Where the energy is below zero, the defect would form until it had moved the Fermi level.", "At a charge of −1 the defect can capture a hole from the valence-band top, which frees 5.39 eV. Its luminescence isn't settled, since its levels aren't, so these numbers are only for information. The atoms then move, by 3.9 amu^½ Å in mass-weighted distance, and give 1.47 eV to phonons, so the emission peaks at 3.92 eV. Of that relaxation, 0.64 eV is the correction for the cell's size, mostly for the ions' polarisation beyond it. The motion and its forces are only those within the cell. By the forces that set off that motion, the phonons' mean energy is 128 meV, and so the Huang–Rhys factor is 11. That makes the band 1.02 eV wide at half its height in the cold, and 1.03 eV at 300 K. The two states' parabolas cross 2.6 eV up, which is the classical barrier to capture without light. Any error in HSE06's gap passes into these energies.", "At a charge of +3 and +2 at least one starting structure didn't settle, or rearranged the whole cell, and is left out. It didn't settle on every site, so a lower one may have been missed.", "These further numbers aren't settled. States at a charge of +3 and +2 aren't counted, since the whole cell rearranged. If they are counted, then by r²SCAN's own states, at +3, +2, +1, 0 and −1, (+3/+1) lies 2.92 eV above the valence-band top, and the uncounted state at a charge of +2 misses being stable by 0.42 eV."]}, "run_times": {"this_property": ["Our DFT code, r²SCAN single point (68 atoms, 12 k-points): 10 s on 16 vCPUs (AMD EPYC).", "Our DFT code, HSE06 single point with band energies (68 atoms, 6 k-points, bands at 1 k-point): 4.4 min on 32 vCPUs (Intel Xeon).", "Our DFT code, r²SCAN single point with band energies (68 atoms, 3×3×3 k-mesh, bands at 4 k-points): 13 s on 16 vCPUs (AMD EPYC).", "Our DFT code, r²SCAN DFPT Γ-point phonons, permittivity and Born charges with their ground state (68 atoms, 12 k-points, further k-points of its own for the field's response): 5.4 min on 16 vCPUs (AMD EPYC).", "pydefect, finite-size charge corrections, 19 runs: 3 to 5 s each on 4 vCPUs (AMD EPYC), summing to 80 s.", "Its runs, timed or not, include those on the perfect crystal, and any on an element, but not those behind its hull of competing phases."]}}